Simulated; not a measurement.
{"formula": "LaMgInBi3", "space_group": "P2_1/m", "property": "orbital make-up of the electronic states", "method": {"name": "r²SCAN+rVV10, with Löwdin's projections of the states", "program": "our DFT code", "known_error": "In our tests on 61 crystals, our DFT code and VASP agreed within 0.05 eV on a centre and 1 point on a share nine times in ten, but another choice of orbitals often changes a share by 10 to 60% of itself, and typically moves a centre by 0.1 eV, or by 0.3 for an early metal's d and 0.7 for a metal's p."}, "notes": ["Our DFT code projects the states on free atoms' orbitals, made orthogonal by Löwdin's method, and our own script averages over energy, so counts and shares are approximate.", "A shell's centre is the mean energy of the middle 80% of its filled states, over all its element's atoms, and its marks are the means around their 10% and 90% points. Its count includes its share of the bonds, so a formally empty shell has one too.", "Energies are from the Fermi level, and states are counted down to −12 eV, or −17 for La 5d, In 5s, In 5p, Bi 6s and Bi 6p. A shell may have gaps between its marks, so its centre is a mean and needn't be a level. Weight in a distant band can pull a mark far out, and the centre too.", "Densities of states are of both spins, and are converged to about 5%, except beside narrow peaks and in dips. Those at the Fermi level are averaged over about 0.1 eV, so beside a steep edge they take in its tail.", "The rest of the states lies in shells that aren't named, such as most elements' outer s, or in no orbital, as between the atoms. Most metals' empty p shells aren't projected on, so their neighbours' counts and shares take in part of that weight.", "The d shell of La is wide enough to take in part of the neighbours' states, so its weight in the filled states and at the Fermi level can be too high.", "The f shell of La is empty in the free atom, so its count is mixed in from other states, and its weight in the filled states and at the Fermi level depends much on the projection.", "These states are calculated without spin–orbit coupling, which would split Bi 6p and In 5p."], "structure": {"cell": {"a": 6.958, "b": 4.653, "c": 11.656, "beta": 99.83}, "sites": [["La", "2e", 0.2242, 0.25, 0.3032], ["Mg", "2e", 0.6597, 0.25, 0.0921], ["In", "2e", 0.1339, 0.25, 0.6248], ["Bi", "2e", 0.053, 0.25, 0.8661], ["Bi", "2e", 0.5612, 0.25, 0.8353], ["Bi", "2e", 0.689, 0.25, 0.4716]], "relaxed_in": "r²SCAN+rVV10", "starting_structure": "a calculated one from the Alexandria database"}, "values": {"filled_shells": {"La 5d": {"electrons_per_atom": 2.0, "centre_eV": null, "lower_mark_eV": null, "upper_mark_eV": -1.1}, "La 4f": {"electrons_per_atom": 0.2, "centre_eV": -1.62, "lower_mark_eV": -4.2, "upper_mark_eV": -0.4}, "In 5s": {"electrons_per_atom": 1.2, "centre_eV": -5.87, "lower_mark_eV": -9.4, "upper_mark_eV": -2.5}, "In 5p": {"electrons_per_atom": 1.8, "centre_eV": null, "lower_mark_eV": null, "upper_mark_eV": -1.5}, "Bi 6s": {"electrons_per_atom": 1.7, "centre_eV": -11.21, "lower_mark_eV": -12.0, "upper_mark_eV": -7.4}, "Bi 6p": {"electrons_per_atom": 3.7, "centre_eV": -2.72, "lower_mark_eV": -5.1, "upper_mark_eV": -1.2}}, "states_at_the_fermi_level_per_eV_per_atom": 0.26, "mean_states_per_eV_per_atom_in_ranges_from_the_fermi_level": {"−1.5 to 0 eV": 0.32, "−0.3 to 0 eV": 0.18, "0 to 0.3 eV": 0.37, "0 to 1.5 eV": 1.54}, "shares_at_the_fermi_level_percent": {"Bi 6p": 43, "La 5d": 21, "In 5s": 12, "In 5p": 7, "La 4f": 7, "Bi 6s": 4, "the rest": 7}, "states_at_the_fermi_level_per_eV_per_atom_of_its_element": {"La 5d": 0.32, "La 4f": 0.1, "In 5s": 0.18, "In 5p": 0.11, "Bi 6s": 0.018, "Bi 6p": 0.22}}, "ground_state": {"method": "r²SCAN+rVV10", "program": "our DFT code", "energy_above_hull_meV_per_atom": 61, "magnetic_order": "none"}, "notes_on_the_results": {"notes": ["Part of La 5d lies far down, among the s bands, which pull its lower mark down to −8.8 eV, and can pull its centre too, which comes out at −2.82 eV, so neither is given as a value.", "Part of In 5p lies far down, among the s bands, which pull its lower mark down to −11.5 eV, and can pull its centre too, which comes out at −4.16 eV, so neither is given as a value.", "Within 1.5 eV of the Fermi level the density of states, per eV and atom and averaged over about 0.1 eV, is highest (6.50) at +1.45 eV. Within 1.5 eV of the Fermi level it is lowest (0.12) at −0.35 eV."]}, "run_times": {"this_property": ["Our DFT code, r²SCAN+rVV10 single point with density of states (12 atoms, 120 k-points, 840-point k-mesh for the density of states): 95 s on 16 vCPUs (Intel Xeon)."]}}